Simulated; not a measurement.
{"material": "amorphous SiO₂/largely crystalline HfO₂ with an oxide layer of 75% Tc and 25% Zr", "family": "dipole layers between amorphous silica and largely crystalline hafnia", "design": {"dopant": "Tc", "codopant": "Zr", "share": 25}, "added_cations_1e14_per_cm2": {"Tc": 5.44, "Zr": 1.81}, "method": "Learned potentials made this structure. NEP89 quenched the two films, and PET-MAD relaxed them, and then, with every mass set to 25 u, melted the middle of the stack at 5000 K, held it at 3200 K for 4.5 ps, cooled it to 1400 K in 9 ps and then to 100 K, and relaxed it. r²SCAN at 500 eV (PAW, Γ point, dipole correction) then relaxed it for up to 12 steps, towards 0.12 eV/Å. Atoms tagged 0 stayed where the potentials put them, and those tagged 2 moved as one body. The undoped stacks' and crystalline oxides' values were calculated beforehand in the DFT code, with the same PAW files. A threshold shift is the vacuum step of a blank, which is the same stack with a layer of HfO₂, less this stack's. In trials with Tc alone, no chain of bonds joined the silica to the hafnia in 8 of 11 cells. The shift of such a cell is that of two separate faces with the oxide between them, and not of a bonded gate stack.", "check_against_measurements": "This method missed its check: for six elements, differences between mean shifts were 0.32 V off, where 0.25 was allowed and predicting no change gives 0.44. That supports a large change's direction, and not its size. The other quantities are unchecked. No measured shift was compared for Tc. No measured shift was compared for Zr.", "limits": "There is no silicon channel, gate metal or fixed charge, and the layer was put at the interface by hand. The potentials have no explicit long-range electrostatics. PET-MAD's energies favour large dipoles more than r²SCAN's do, so it probably exaggerates differences between layers. The slab's free faces can set its gap. The melt's height is fixed by an assumed volume for each oxide, which the added thickness mostly repeats.", "note": "This is one small glass. Its step scatters from glass to glass by 0.6 to 1.2 V, depending on the layer, so only the mean of many is a prediction. A state's shares are as the DFT code divides it among the atoms, and another division would give other shares.", "zero_of_the_shifts": "The blank only adds HfO₂ to HfO₂, which should shift nothing, yet its vacuum step lies 0.26 ± 0.05 V from that of the stack with no layer, for an unknown cause. So the zero of these shifts is unsure by about that much, and those from the blank were mostly more negative than the measured ones. This layer's mean shift is negative from the blank and positive from the stack with no layer, so the calculation doesn't show which way it moves a threshold.", "left_out_of_the_mean_because": "the gap was under 0.2 eV", "r2SCAN": {"vacuum_step_hafnia_less_silica_eV": -3.262, "slab_gap_eV": 0.027, "highest_filled_state_shares": {"O": 0.95, "Si": 0.05, "Hf": 0.0, "Tc": 0.0, "Zr": 0.0}, "lowest_empty_state_shares": {"O": 0.49, "Si": 0.0, "Hf": 0.02, "Tc": 0.48, "Zr": 0.01}, "threshold_shift_V": 1.366, "largest_force_left_eV_per_angstrom": 0.485, "dopants": {"Tc": {"effective_coordination_number": 4.23, "oxygen_bond_angstrom": 1.746, "share_of_its_oxygens_on_Si": 0.07, "share_of_its_oxygens_on_Hf": 0.44}, "Zr": {"effective_coordination_number": 5.57, "oxygen_bond_angstrom": 2.114, "share_of_its_oxygens_on_Si": 0.08, "share_of_its_oxygens_on_Hf": 0.5}}, "Si_O_Si_bridges": 46, "oxygens_on_one_Si": 4, "O_O_bonds": 0}, "structure_from_the_learned_potentials": {"cell_angstrom": [10.5, 10.5, 32.0], "elements": "O O O O Si Si O Si Si Si Si O O Si O O O O Si O O O Si O O O Si Si O Si Si Si Si O O O O Si O O O Si O Si O O O O Si O O O O O O Si Si O Si O O O O O Si O O O O Si O O Hf O O O O O O O O O O O O O O Hf O Hf O Hf O O Hf O O O O O Hf Hf O Hf O O O O O Hf O Hf Hf Hf O Hf O Hf O Hf O O O O O O Hf Hf Hf O Hf O O O Hf Hf Hf O O O O Hf Hf O O O O O Tc Zr O O Tc Tc O O Tc O O O O O O O O O Zr O O O O O O Tc O O Tc", "tags": "111001101011111101001001001001000101011101111011100000110100111010100101112111121122211222112212121121212222222112221212121211122212112121121112111111111111111111111111111111111", "positions_angstrom": [[1.493, 1.638, 8.469], [8.319, 4.376, 17.671], [1.342, 4.205, 13.684], [1.158, 9.436, 7.506], [10.282, 9.322, 8.312], [6.673, 6.542, 12.366], [2.617, 0.542, 10.647], [3.871, 9.848, 6.82], [0.018, 3.462, 14.339], [7.702, 5.45, 6.771], [3.899, 0.172, 9.717], [4.047, 6.83, 10.976], [1.156, 5.531, 11.286], [9.845, 0.535, 14.047], [4.231, 8.664, 12.841], [8.254, 3.837, 10.682], [6.388, 6.367, 6.572], [0.093, 1.403, 10.777], [8.786, 3.986, 9.164], [4.925, 8.612, 6.65], [10.317, 4.443, 9.353], [4.45, 1.598, 9.141], [5.206, 7.167, 7.333], [8.217, 0.49, 11.328], [5.641, 7.363, 8.898], [8.546, 9.056, 5.732], [4.017, 7.07, 12.59], [4.771, 2.083, 7.628], [7.656, 3.997, 6.037], [1.254, 4.474, 10.041], [1.164, 9.407, 5.894], [3.706, 4.853, 8.228], [9.131, 0.048, 6.135], [4.837, 4.873, 9.381], [3.899, 6.18, 7.292], [0.245, 1.831, 14.43], [9.299, 10.493, 7.764], [8.092, 3.938, 12.291], [6.035, 0.218, 12.794], [5.293, 6.248, 13.177], [9.624, 7.906, 7.851], [9.801, 0.068, 11.136], [2.675, 6.474, 13.248], [7.366, 1.112, 12.596], [5.0, 9.825, 10.603], [0.422, 7.996, 5.486], [1.875, 3.135, 10.681], [6.589, 6.03, 10.85], [5.259, 6.285, 10.018], [3.931, 3.467, 7.396], [6.352, 2.299, 7.496], [4.395, 0.877, 6.585], [0.125, 0.099, 5.428], [2.744, 9.601, 5.635], [8.29, 0.943, 13.926], [1.541, 1.656, 10.04], [9.46, 7.758, 6.216], [10.261, 10.191, 12.711], [7.792, 2.586, 6.842], [8.871, 6.288, 5.995], [7.754, 5.447, 12.904], [7.035, 2.708, 12.546], [6.721, 8.201, 12.221], [8.246, 1.367, 5.853], [5.51, 9.363, 12.081], [8.867, 2.793, 8.053], [7.169, 9.516, 16.294], [2.251, 5.004, 8.927], [7.91, 5.144, 8.377], [1.385, 5.576, 12.846], [3.472, 9.816, 8.408], [10.171, 9.459, 9.977], [5.295, 5.818, 20.08], [3.545, 0.783, 18.199], [1.478, 9.408, 26.569], [6.993, 7.155, 20.532], [9.815, 10.053, 15.396], [9.305, 5.846, 19.446], [2.95, 6.074, 22.997], [6.72, 5.91, 26.572], [0.465, 1.832, 22.243], [5.25, 5.951, 22.109], [1.792, 7.658, 24.752], [9.536, 9.413, 26.519], [9.532, 5.917, 26.527], [8.586, 0.983, 17.477], [7.159, 0.774, 21.609], [5.573, 0.66, 26.14], [4.323, 4.168, 24.559], [8.165, 5.914, 25.05], [4.266, 7.878, 20.411], [7.428, 9.217, 20.906], [4.323, 0.66, 24.554], [7.048, 4.162, 24.756], [5.251, 0.611, 22.673], [7.047, 0.662, 24.756], [5.793, 2.514, 22.903], [4.279, 5.92, 26.517], [10.379, 5.85, 21.987], [9.324, 10.263, 20.491], [5.577, 4.162, 26.144], [4.26, 7.662, 22.431], [7.047, 7.662, 24.758], [3.716, 4.208, 22.233], [1.796, 0.66, 24.752], [9.575, 0.662, 24.566], [9.534, 2.412, 26.521], [6.722, 9.412, 26.572], [1.793, 4.164, 24.746], [2.911, 9.41, 25.036], [4.28, 9.413, 26.509], [9.334, 0.603, 22.358], [1.386, 5.733, 20.344], [0.33, 0.66, 26.147], [9.574, 4.164, 24.567], [5.572, 7.661, 26.144], [8.537, 9.276, 22.938], [0.331, 4.161, 26.148], [1.656, 4.134, 21.703], [0.328, 7.659, 26.15], [1.263, 7.694, 21.105], [1.477, 5.907, 26.57], [8.083, 5.994, 22.75], [1.477, 2.414, 26.563], [2.065, 9.966, 20.099], [1.617, 1.969, 19.862], [2.128, 0.586, 21.889], [2.913, 5.912, 25.039], [8.163, 9.412, 25.048], [4.28, 2.413, 26.508], [10.353, 3.758, 22.57], [6.721, 2.412, 26.568], [1.542, 2.285, 17.163], [8.538, 2.441, 22.967], [8.165, 2.412, 25.046], [10.321, 7.956, 22.596], [2.912, 2.413, 25.034], [5.845, 9.118, 22.345], [4.146, 0.644, 21.02], [9.575, 7.659, 24.566], [3.307, 5.432, 20.338], [4.262, 9.705, 19.558], [6.99, 2.931, 21.388], [4.322, 7.66, 24.556], [5.074, 3.723, 20.822], [3.689, 8.761, 17.728], [8.969, 3.959, 21.177], [7.033, 2.312, 19.305], [1.851, 1.169, 18.367], [10.328, 5.316, 17.534], [3.198, 9.556, 22.915], [0.569, 9.811, 22.546], [8.448, 5.949, 20.977], [6.9, 3.395, 17.936], [10.203, 4.173, 15.758], [9.066, 8.856, 18.149], [0.567, 7.267, 15.108], [3.432, 5.974, 17.475], [6.583, 2.542, 16.538], [9.192, 7.885, 20.916], [7.077, 4.821, 20.31], [1.454, 8.677, 15.032], [9.613, 7.371, 16.011], [9.422, 3.614, 13.146], [5.849, 6.957, 18.178], [0.173, 6.576, 13.479], [0.352, 8.834, 19.589], [0.911, 4.466, 18.786], [0.742, 7.104, 18.604], [0.724, 10.346, 17.987], [5.524, 4.387, 18.198], [1.454, 6.139, 16.028], [3.096, 2.231, 22.89], [8.686, 9.939, 16.844], [4.827, 7.377, 15.554], [6.204, 9.728, 19.442], [4.458, 7.271, 17.184]]}, "structure_after_r2SCAN": {"cell_angstrom": [10.5, 10.5, 32.0], "elements": "O O O O Si Si O Si Si Si Si O O Si O O O O Si O O O Si O O O Si Si O Si Si Si Si O O O O Si O O O Si O Si O O O O Si O O O O O O Si Si O Si O O O O O Si O O O O Si O O Hf O O O O O O O O O O O O O O Hf O Hf O Hf O O Hf O O O O O Hf Hf O Hf O O O O O Hf O Hf Hf Hf O Hf O Hf O Hf O O O O O O Hf Hf Hf O Hf O O O Hf Hf Hf O O O O Hf Hf O O O O O Tc Zr O O Tc Tc O O Tc O O O O O O O O O Zr O O O O O O Tc O O Tc", "tags": "111001101011111101001001001001000101011101111011100000110100111010100101112111121122211222112212121121212222222112221212121211122212112121121112111111111111111111111111111111111", "positions_angstrom": [[1.416, 1.564, 8.549], [8.227, 3.754, 17.572], [1.439, 4.181, 13.657], [1.158, 9.436, 7.506], [10.282, 9.322, 8.312], [6.703, 6.513, 12.358], [2.667, 0.509, 10.671], [3.871, 9.848, 6.82], [0.139, 3.328, 14.184], [7.702, 5.45, 6.771], [3.934, 0.158, 9.717], [4.072, 6.835, 10.989], [1.266, 5.515, 11.259], [9.942, 0.466, 13.98], [4.279, 8.656, 12.866], [8.216, 3.788, 10.662], [6.388, 6.367, 6.572], [0.156, 1.316, 10.934], [8.786, 3.986, 9.164], [4.925, 8.612, 6.65], [10.31, 4.427, 9.411], [4.45, 1.598, 9.141], [5.206, 7.167, 7.333], [8.246, 0.461, 11.347], [5.641, 7.363, 8.898], [8.546, 9.056, 5.732], [4.052, 7.071, 12.596], [4.771, 2.083, 7.628], [7.656, 3.997, 6.037], [1.274, 4.439, 10.032], [1.164, 9.407, 5.894], [3.706, 4.853, 8.228], [9.131, 0.048, 6.135], [4.83, 4.873, 9.388], [3.899, 6.18, 7.292], [0.441, 1.725, 14.112], [9.299, 10.493, 7.764], [8.133, 3.908, 12.27], [6.101, 0.188, 12.834], [5.32, 6.224, 13.169], [9.624, 7.906, 7.851], [9.812, -0.017, 11.158], [2.713, 6.473, 13.274], [7.428, 1.087, 12.627], [5.046, 9.827, 10.619], [0.422, 7.996, 5.486], [1.88, 3.101, 10.681], [6.596, 6.014, 10.843], [5.267, 6.282, 10.014], [3.931, 3.467, 7.396], [6.352, 2.299, 7.496], [4.395, 0.877, 6.585], [0.125, 0.099, 5.428], [2.744, 9.601, 5.635], [8.395, 0.915, 13.93], [1.549, 1.596, 10.115], [9.46, 7.758, 6.216], [10.226, 9.975, 12.714], [7.792, 2.586, 6.842], [8.871, 6.288, 5.995], [7.782, 5.414, 12.892], [7.095, 2.683, 12.606], [6.753, 8.173, 12.229], [8.246, 1.367, 5.853], [5.556, 9.354, 12.093], [8.867, 2.793, 8.053], [7.334, 9.698, 16.214], [2.251, 5.004, 8.927], [7.91, 5.144, 8.377], [1.48, 5.537, 12.811], [3.472, 9.816, 8.408], [10.181, 9.426, 9.971], [5.178, 5.174, 19.937], [3.541, 0.149, 18.096], [1.386, 8.754, 26.466], [6.903, 6.501, 20.416], [10.018, 10.219, 15.464], [9.286, 5.164, 19.412], [2.851, 5.419, 22.889], [6.628, 5.256, 26.468], [0.355, 1.204, 22.084], [5.132, 5.286, 21.982], [1.7, 7.004, 24.649], [9.444, 8.759, 26.416], [9.44, 5.264, 26.423], [8.847, 0.777, 17.721], [7.056, 0.124, 21.518], [5.481, 0.007, 26.037], [4.231, 3.514, 24.456], [8.073, 5.26, 24.946], [4.183, 7.248, 20.331], [7.323, 8.568, 20.808], [4.23, 0.007, 24.451], [6.956, 3.509, 24.653], [5.177, -0.06, 22.581], [6.955, 0.008, 24.652], [5.654, 1.875, 22.784], [4.186, 5.266, 26.414], [10.239, 5.205, 21.901], [9.211, 9.612, 20.393], [5.484, 3.508, 26.04], [4.162, 7.008, 22.323], [6.954, 7.008, 24.655], [3.635, 3.549, 22.133], [1.704, 0.007, 24.649], [9.483, 0.008, 24.462], [9.442, 1.758, 26.417], [6.629, 8.758, 26.468], [1.701, 3.51, 24.643], [2.818, 8.756, 24.932], [4.187, 8.759, 26.406], [9.236, -0.03, 22.262], [1.285, 5.131, 20.248], [0.238, 0.006, 26.044], [9.482, 3.51, 24.464], [5.48, 7.007, 26.041], [8.447, 8.637, 22.84], [0.239, 3.507, 26.044], [1.556, 3.528, 21.59], [0.236, 7.005, 26.047], [1.177, 7.072, 21.05], [1.385, 5.253, 26.467], [7.955, 5.339, 22.697], [1.385, 1.76, 26.46], [1.993, 9.344, 20.019], [1.681, 1.394, 19.777], [2.04, -0.047, 21.788], [2.821, 5.258, 24.935], [8.071, 8.758, 24.945], [4.188, 1.759, 26.405], [10.251, 3.126, 22.468], [6.629, 1.758, 26.464], [1.557, 1.684, 17.048], [8.427, 1.786, 22.874], [8.073, 1.758, 24.943], [10.217, 7.315, 22.495], [2.82, 1.759, 24.93], [5.769, 8.445, 22.262], [4.076, -0.026, 20.937], [9.483, 7.005, 24.462], [3.196, 4.842, 20.126], [4.168, 9.052, 19.452], [6.865, 2.301, 21.283], [4.23, 7.006, 24.453], [4.95, 3.089, 20.702], [3.493, 8.041, 17.68], [8.837, 3.314, 21.112], [6.889, 1.695, 19.236], [1.863, 0.603, 18.272], [10.255, 4.792, 17.476], [3.116, 8.91, 22.82], [0.474, 9.183, 22.438], [8.319, 5.303, 20.895], [6.81, 2.768, 17.846], [10.266, 3.816, 15.68], [9.087, 8.493, 17.919], [0.279, 7.311, 14.907], [3.481, 5.513, 16.439], [6.505, 1.87, 16.477], [9.086, 7.229, 20.825], [6.982, 4.185, 20.17], [1.355, 8.584, 14.838], [9.2, 7.777, 15.341], [9.513, 3.611, 13.053], [5.618, 6.257, 18.064], [0.155, 6.448, 13.346], [0.248, 8.274, 19.509], [0.948, 3.919, 18.598], [0.591, 6.551, 18.57], [0.716, 9.782, 17.919], [5.426, 3.757, 18.08], [0.851, 6.185, 16.07], [2.983, 1.589, 22.792], [8.857, 9.85, 16.834], [5.26, 7.427, 15.522], [6.107, 9.064, 19.338], [4.469, 6.802, 16.861]]}, "run_times": ["melt and quench of 2 cells with the learned potential PET-MAD, 64 runs (177 atoms): 2,389 to 5,946 s each on 4 vCPUs (AMD EPYC, Intel Xeon).", "r²SCAN relaxation, 128 runs (177 atoms): 175 to 1,146 s each on 16 vCPUs (AMD EPYC, Intel Xeon).", "HSE06 single point, 2 runs (177 atoms): 829 to 1,433 s each on 16 vCPUs (AMD EPYC, Intel Xeon)."]}